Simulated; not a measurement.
{"formula": "K2CrSe3", "space_group": "C2/c", "property": "relaxed structure and formation energy", "method": {"name": "r²SCAN+rVV10", "program": "dft"}, "notes": ["A learned potential took the relaxation's first steps, and DFT finished it. No distortion of lower symmetry was looked for, except any that an order of spins or orbitals brings, so the crystal may be unstable against one.", "The hull is built from a list of measured and predicted phases of these elements, in the same method. Most of those were relaxed by a learned potential and then loosely by DFT, which in a few left the potential's cell as it was.", "In our tests the cohesive energies of 22 transition metals missed by 0.4 eV per atom on average, and a compound carries its elements' errors in proportion.", "A label such as Se1 counts that element's sites, in the structure's order.", "The formation energy is relative to bcc K, antiferromagnetic bcc Cr and trigonal Se.", "Our list of phases has no other structure of this formula, so none was compared.", "r²SCAN+rVV10 can choose the wrong magnetic order, or give one to a crystal that really has none."], "caution": "Some of these results are doubtful; see the notes after them.", "values": {"formation_energy_eV_per_atom": -1.037, "energy_above_hull_meV_per_atom": 88, "cohesive_energy_eV_per_atom": 3.32, "band_gap_eV": 0.07, "gap_is_direct": true, "least_direct_gap_eV": 0.07, "density_g_per_cm3": 3.6, "volume_Å3_per_atom": 28.2, "magnetic_order": "ferromagnetic", "kind_of_order_is_decided_in_this_method": false, "net_moment_μB_per_formula_unit": 2.0, "dimensions_of_bonding": 3, "is_polar": false, "nearest_neighbours_Å": {"Cr–Se": 2.31, "K–Se": 3.24}, "neighbours": {"K": "6 Se at 3.24 to 3.49 Å", "Cr": "5 Se (1 at 2.31, 2 at 2.37 and 2 at 2.55 Å) [CrSe₅ trigonal bipyramid]", "Se1": "1 Cr at 2.31 Å and 4 K at 3.29 Å", "Se2": "2 Cr at 2.37 and 2.55 Å (96° apart) and 4 K at 3.24 to 3.49 Å"}, "shortest_distances_of_other_pairs_Å": {"Cr–Cr": 3.66, "K–K": 3.84, "K–Cr": 3.95}, "lowest_mixture_of_other_formulas": [{"formula": "KCrSe2", "space_group": "R-3m", "share_of_atoms": 0.667, "formation_energy_eV_per_atom": -1.133, "structure_is_by_analogy": true}, {"formula": "K2Se2", "space_group": "P-62m", "share_of_atoms": 0.333, "formation_energy_eV_per_atom": -1.11, "structure_is_from": "the Materials Project"}], "energy_above_that_mixture_meV_per_atom": 88}, "structure": {"cell": {"a": 11.85, "b": 8.436, "c": 6.835, "beta": 97.88}, "sites": [["K", "8f", 0.1582, 0.1633, 0.1851], ["Cr", "4e", 0, 0.5778, 0.25], ["Se", "4e", 0, 0.8517, 0.25], ["Se", "8f", 0.1336, 0.4538, 0.4909]], "relaxed_in": "r²SCAN+rVV10", "before_relaxation": {"source": "a calculated one from the Alexandria database", "space_group": "C2/c", "cell": {"a": 12.276, "b": 8.554, "c": 6.868, "beta": 98.14}, "sites": [["K", "8f", 0.1579, 0.1617, 0.1885], ["Cr", "4e", 0, 0.5791, 0.25], ["Se", "4e", 0, 0.8505, 0.25], ["Se", "8f", 0.1297, 0.4564, 0.4933]]}}, "notes_on_the_results": {"notes": ["Through its 5 Se, Cr shares edges with 2 Cr. That count leaves out K.", "The relaxed crystal is itself among the listed phases, one from Alexandria.", "The magnetic order is undecided, since the lowest states are too close to rank with confidence.", "The gap depends on the order: in r²SCAN+rVV10 and on the same k-points, another state, with opposed spins and no net moment, has a gap of 0.28 eV.", "The band gap is direct, at Γ. Both edges of the gap belong to the majority spin.", "Calculated moments can open a gap as narrow as this crystal's in one that is really a metal, as r²SCAN's do in TaSe₂, though a real gap may also be wider."], "on_the_method": {"known_error": "On compounds with a large volume per atom in our tests, it missed measured formation enthalpies by 0.06 eV per atom and volumes by 1.7% on average. Its competing phases and elements may have used any of our builds. Put on one zero, their energies agreed within 0.13 meV per atom in nine of ten, but about one magnetic run in fifty ended in another state."}}, "run_times": {"relaxation_and_ground_state": ["The learned potential PET-OMat, first guess at the structure, which DFT may not use (12 atoms): 8 s on 4 vCPUs (Intel Xeon).", "r²SCAN+rVV10 single point (12 atoms, 30 k-points, spin-polarised): 19 s on 4 vCPUs (Intel Xeon).", "r²SCAN+rVV10 single point, 18 runs: from 17 s (12 atoms, 144 k-points, spin-polarised, light settings) to 96 s (48 atoms, 48 k-points, spin-polarised, light settings) on 16 vCPUs (Intel Xeon), summing to 11 min.", "r²SCAN+rVV10 relaxation, 2 runs (12 atoms, spin-polarised): 30 s (147 k-points, 2 steps) and 34 s (50 k-points, 6 steps) on 16 vCPUs (Intel Xeon).", "r²SCAN+rVV10 single point with band energies, 2 runs (12 atoms, 288 k-points, spin-polarised): 36 s (bands at 5 k-points) and 81 s (bands at 206 k-points) on 16 vCPUs (Intel Xeon).", "Together these used 3.9 vCPU-hours."]}}